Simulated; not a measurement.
{"formula": "VRhPdAu", "space_group": "P4mm", "property": "electric field gradients and quadrupole couplings", "method": {"name": "r²SCAN", "program": "our DFT code", "known_error": "These runs use our DFT code's usual PAW data, as the ground state did."}, "notes": ["The gradients are for atoms at rest. Vzz is the tensor's principal value of largest size. A coupling is the size of eQVzz/h, for the isotope's tabulated quadrupole moment Q (Stone, IAEA, INDC(NDS)-0833, 2021).", "Spin–orbit coupling is left out, which can move the gradients at and beside Au. In our tests it moved some heavy elements' by next to nothing, and Bi's in Bi₂Se₃ by over half.", "The gradients are those of the magnetic state, whose order, uneven filling of the orbitals or slight distortion can give a site a gradient or an asymmetry that the structure's symmetry forbids. Where it makes a site's atoms differ, the largest is given. An NQR line leaves out the hyperfine field of that order, which would split it.", "The remaining notes are on the crystal's structure and ground state.", "r²SCAN can give a metal moments that are too large, or that the real one lacks, and can choose the wrong order."], "caution": "Some of these results are doubtful; see the notes after them.", "values": {"sites": {"V": {"Vzz_1e21_V_per_m2": 1.2, "asymmetry": 0.0, "isotope": "51V", "quadrupole_coupling_size_MHz": 1.51, "highest_NQR_line_MHz": 0.324}, "Rh": {"Vzz_1e21_V_per_m2": 4.16, "asymmetry": 0.0}, "Pd": {"Vzz_1e21_V_per_m2": 2.69, "asymmetry": 0.0, "isotope": "105Pd", "quadrupole_coupling_size_MHz": 42.9, "highest_NQR_line_MHz": 12.9}, "Au": {"Vzz_1e21_V_per_m2": 4.66, "asymmetry": 0.0, "Vzz_axis": "along c", "isotope": "197Au", "quadrupole_coupling_size_MHz": 61.6, "highest_NQR_line_MHz": 30.8}}}, "structure": {"cell": {"a": 2.794, "c": 7.676}, "sites": [["V", "1a", 0, 0, 0], ["Rh", "1b", 0.5, 0.5, 0.2061], ["Pd", "1b", 0.5, 0.5, 0.7611], ["Au", "1a", 0, 0, 0.4851]], "relaxed_in": "r²SCAN", "starting_structure": "a calculated one from the Alexandria database"}, "ground_state": {"method": "r²SCAN", "program": "our DFT code", "energy_above_hull_meV_per_atom": 48, "magnetic_order": "antiferromagnetic", "kind_of_order_is_decided_in_this_method": false}, "notes_on_the_results": {"notes": ["By Löwdin's projections in our DFT code, Au's d orbitals hold 9.72 electrons, and dxy + dx²−y² − (dxz + dyz)/2 − dz² is 0.00, with z along the axis of Vzz. These counts move charge from anions to cations, so they compare only between sites with like neighbours, and to about 0.03 electron. A positive imbalance makes Vzz more positive, but uneven p orbitals, which aren't counted, often outweigh it.", "The gradient at Pd is what is left of large parts that cancel. In our repeats of gradients over 0.3 × 10²¹ V/m² that passed our other checks, our DFT code's and VASP's sizes differed by over a quarter at 3 of 36 sites of Pd.", "The gradient at Au is less sure than the known error says. Those of linear gold(I) were 11 to 38% too small, and those of square-planar gold(III) up to 1.9 mm/s off, most of all where the measured one is near zero.", "At V, Rh and Pd, a coarser mesh of k-points may change the gradient by up to a quarter, or by 0.04 × 10²¹ V/m² where it is small.", "The remaining notes are on the crystal's structure and ground state.", "The magnetic order is undecided, since the lowest states are too close to rank with confidence."]}, "run_times": {"this_property": ["Our DFT code, r²SCAN single point with electric field gradients (8 atoms, 3,528 k-points, spin-polarised): 47 s on 16 vCPUs (Intel Xeon).", "Our DFT code, r²SCAN single point with electric field gradients on a coarser k-mesh as a check (8 atoms, 1,536 k-points, spin-polarised): 2.9 min on 4 vCPUs (Intel Xeon).", "Our DFT code, r²SCAN single point (8 atoms, 1,728 k-points, spin-polarised): 67 s on 16 vCPUs (AMD EPYC).", "Together these used 42 vCPU-minutes."]}}